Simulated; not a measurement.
{"formula": "Sn", "space_group": "Fd-3m", "property": "surface energy and work function", "of": {"face": "(1 1 0)", "termination": "half a plane of Sn, with Sn at 2.32 Å beneath it as cut"}, "method": {"name": "r²SCAN on a slab", "program": "dft", "known_error": "In our r²SCAN tests, work functions were 0.2 eV too low on average and up to 0.7 (37 faces of 16 crystals), and five elements' mean surface energies within 21% of measurement; compounds' are untested."}, "notes": ["The surface stress is rough: in our test on one face of a metal, it went from 0.8 to 1.9 N/m with the mesh and the thickness.", "The cut leaves half of one plane on each side, and a face that ends in a whole plane can have very different values.", "The cut breaks 13.1 Sn–Sn (2.84 Å) bonds per nm², for the two new faces together.", "The slab is bare and stoichiometric. A learned potential (PET-OMat) chose its cut and starting positions, from which r²SCAN relaxed it. A reconstruction may have been missed, and no other thickness was tried.", "The values leave out spin–orbit coupling."], "caution": "Some of these results are doubtful; see the notes after them.", "structure": {"origin_choice": 2, "cell": {"a": 6.566}, "sites": [["Sn", "8a", 0.125, 0.125, 0.125]], "relaxed_in": "r²SCAN", "starting_structure": "a measured one from the Crystallography Open Database", "slab": {"atoms": 14, "thickness_A": 16.3, "surface_cell": {"a": 4.64, "b": 6.57, "gamma": 90.0}}}, "values": {"surface_energy_J_per_m2": 0.88, "work_function_eV": 3.77, "tensile_surface_stress_averaged_over_directions_N_per_m": -0.1, "outer_atoms_move_out_from_slab_middle_A": {"Sn": -1.61}}, "measured": ["Measured on Sn (I41/amd): mean surface energy 0.68 J/m² (polycrystal).", "Measured on Sn (phase not stated): mean surface energy 0.685 J/m² (at high temperature, zero creep).", "Measured on Sn (I41/amd): mean surface energy 0.673 J/m² (at melting point, in vacuum, zero creep).", "Measured on Sn (phase not stated): work function 4.4 eV (value at 0 K).", "Measured on Sn (phase not stated): work function 4.42 eV (polycrystal, less well substantiated, contact potential difference).", "Measured on Sn (γ): work function 4.38 eV (outgassed surface, photoelectric threshold)."], "ground_state": {"method": "r²SCAN", "program": "dft", "energy_above_hull_meV_per_atom": 0, "magnetic_order": "none"}, "notes_on_the_results": {"notes": ["Relaxing forms new Sn–Sn bonds of 3.02 Å in place of severed ones.", "It moves Sn atoms by up to 1.9 Å, so the values are of a face that has rearranged, and may no longer end as it was cut.", "Another cut of this face gives 0.72 J/m².", "The remaining notes are on the crystal's structure and ground state.", "The ground state's bands, in r²SCAN, touch or overlap only slightly, and that functional can close a real gap."]}, "run_times": {"this_property": ["The learned potential PET-OMat, first guess at the structure, which DFT may not use (2 atoms): 8 s on 4 vCPUs (AMD EPYC).", "The learned potential PET-OMat, screening and relaxations of candidate slabs, 3 runs (at most 112 atoms): from 16 s (1 face) to 75 s (7 faces) on 16 vCPUs (AMD EPYC), summing to 2.1 min.", "r²SCAN relaxation in a fixed cell, 3 runs (cell with vacuum): from 1.8 min (14 atoms, 48 k-points, 4 steps) to 2.3 min (20 atoms, 32 k-points, 5 steps) on 16 vCPUs, summing to 6.2 min.", "r²SCAN relaxation in a fixed cell (8 atoms, 64 k-points, cell with vacuum, 4 steps): 44 s on 4 vCPUs (Intel Xeon).", "r²SCAN single point, 3 runs (cell with vacuum): from 36 s (14 atoms, 108 k-points) to 90 s (20 atoms, 72 k-points) on 16 vCPUs (Intel Xeon), summing to 2.8 min.", "r²SCAN single point, 4 runs: from 9 s (2 atoms, 2,592 k-points) to 71 s (4 atoms, 1,440 k-points) on 4 vCPUs, summing to 2.0 min.", "r²SCAN single point with band energies (20 atoms, 72 k-points, bands at 18 k-points, cell with vacuum): 95 s on 16 vCPUs (Intel Xeon).", "Together these used 3.6 vCPU-hours.", "These runs were for 4 cuts of its faces together."]}}